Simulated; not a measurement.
{"formula": "Ba3Zn3In8", "space_group": "Immm", "property": "relaxed structure and formation energy", "method": {"name": "r²SCAN", "program": "dft", "known_error": "On alloys and other crystals with few anions or none in our tests, it missed measured formation enthalpies by 0.05 eV per atom and volumes by 1.5% on average. Its competing phases and elements may have used any of our builds. Put on one zero, their energies agreed within 0.13 meV per atom in nine of ten, but about one magnetic run in fifty ended in another state."}, "notes": ["The hull is built from a list of measured and predicted phases of these elements, in the same method. Most of those were relaxed by a learned potential and then loosely by DFT, which in a few left the potential's cell as it was.", "The states at the Fermi level are averaged over about 0.1 eV.", "A label such as Ba1 counts that element's sites, in the structure's order.", "The formation energy is relative to bcc Ba, hcp Zn and tetragonal In.", "Our list of phases has no other structure of this formula, so none was compared."], "values": {"formation_energy_eV_per_atom": -0.38, "energy_above_hull_meV_per_atom": 112, "cohesive_energy_eV_per_atom": 2.5, "band_gap_eV": 0.0, "states_at_fermi_level_per_eV_per_atom": 0.29, "unenhanced_sommerfeld_coefficient_mJ_per_K2_per_mol_of_atoms": 0.69, "density_g_per_cm3": 6.56, "volume_Å3_per_atom": 27.6, "magnetic_order": "none", "dimensions_of_bonding": 3, "is_polar": false, "nearest_neighbours_Å": {"Zn–In": 2.85, "Ba–Zn": 3.46, "Ba–In": 3.51}, "neighbours": {"Ba1": "12 In (8 at 3.66 and 4 at 3.67 Å), 4 Zn at 4.17 Å and 2 Ba at 4.35 Å", "Ba2": "4 Zn (2 at 3.46 and 2 at 3.69 Å), 12 In at 3.51 to 4.00 Å and 1 Ba at 4.35 Å", "Zn1": "4 In at 2.98 Å, 4 Zn at 3.28 Å and 4 Ba at 3.69 Å", "Zn2": "6 In (2 at 2.85 and 4 at 3.13 Å), 2 Zn at 3.28 Å and 2 Ba at 3.46 Å", "In1": "3 Zn (1 at 2.98 and 2 at 3.13 Å), 3 In (2 at 3.00 and 1 at 3.09 Å) and 4 Ba (2 at 3.51, 1 at 3.67 and 1 at 4.00 Å) [1 more In at 3.77 Å]", "In2": "1 Zn at 2.85 Å, 4 In (2 at 3.00, 1 at 3.05 and 1 at 3.09 Å) and 5 Ba (2 at 3.63, 2 at 3.66 and 1 at 3.98 Å)"}, "lowest_mixture_of_other_formulas": [{"formula": "BaZnIn3", "space_group": "I4mm", "share_of_atoms": 0.762, "formation_energy_eV_per_atom": -0.479, "structure_is_from": "the Materials Project"}, {"formula": "BaIn2", "space_group": "Imma", "share_of_atoms": 0.171, "formation_energy_eV_per_atom": -0.655, "structure_is_from": "the Materials Project"}, {"formula": "BaZn13", "space_group": "Fm-3c", "share_of_atoms": 0.067, "formation_energy_eV_per_atom": -0.216, "structure_is_from": "the Materials Project"}], "energy_above_that_mixture_meV_per_atom": 112}, "structure": {"cell": {"a": 4.998, "b": 10.927, "c": 14.148}, "sites": [["Ba", "2a", 0, 0, 0], ["Ba", "4i", 0, 0, 0.3077], ["Zn", "2d", 0.5, 0, 0.5], ["Zn", "4h", 0, 0.1951, 0.5], ["In", "8l", 0, 0.2883, 0.1331], ["In", "8l", 0, 0.3607, 0.3444]], "relaxed_in": "r²SCAN", "before_relaxation": {"source": "a guess, made by putting other elements into a known structure and scaling its cell", "space_group": "Immm", "cell": {"a": 4.968, "b": 10.69, "c": 14.458}, "sites": [["Ba", "2a", 0, 0, 0], ["Ba", "4i", 0, 0, 0.2999], ["Zn", "2d", 0.5, 0, 0.5], ["Zn", "4h", 0, 0.181, 0.5], ["In", "8l", 0, 0.2835, 0.144], ["In", "8l", 0, 0.3634, 0.3445]]}}, "notes_on_the_results": {"notes": ["DFT reaches this structure both by itself and after a learned potential has taken the relaxation's first steps. No distortion of lower symmetry was looked for, except any that an order of spins or orbitals brings, so the crystal may be unstable against one.", "No moments survive from a start with parallel spins.", "Its electrons could fill whole bands, but these overlap the next by at least 0.97 eV."]}, "run_times": {"relaxation_and_ground_state": ["The learned potential PET-MAD, first guess at the structure, which DFT may not use (14 atoms): 17 s on 4 vCPUs (AMD EPYC).", "r²SCAN single point, 3 runs (14 atoms): from 9 s (96 k-points, light settings) to 22 s (45 k-points, spin-polarised) on 4 vCPUs (AMD EPYC), summing to 53 s.", "r²SCAN single point, 2 runs (14 atoms): 8 s (288 k-points) and 9 s (96 k-points, spin-polarised, light settings) on 16 vCPUs (AMD EPYC).", "r²SCAN relaxation, 4 runs (14 atoms): from 11 s (48 k-points, 5 steps) to 19 s (135 k-points, 6 steps) on 16 vCPUs (AMD EPYC), summing to 65 s.", "r²SCAN single point with band energies (14 atoms, 135 k-points, bands at 114 k-points): 22 s on 16 vCPUs (AMD EPYC).", "Together these used 32 vCPU-minutes."]}}